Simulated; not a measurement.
{"formula": "YMg3Ag2", "space_group": "P6/mmm", "property": "Bader charges", "method": {"name": "r²SCAN, with Bader's analysis of the density", "program": "our DFT code", "known_error": "In our tests on over 100 crystals, our DFT code's and VASP's mean charges of an element differed by 0.01 e in the median, and by about 0.3 e at most, in perchlorates, where our DFT code's match a calculation with all the electrons."}, "notes": ["A Bader charge is not an oxidation state: in a salt it's usually smaller, and in an alloy it also counts how the atoms share the space.", "Our own script averages the atoms' charges, and gives any maximum of the density on a bond between two like atoms of a non-metal or metalloid to those atoms.", "Electrons between the atoms, as in an electride, count as an atom's unless the density has a maximum there."], "values": {"mean_charges_e": {"Y": 1.56, "Mg": 1.24, "Ag": -2.63}, "mean_basin_volumes_Å3": {"Y": 20.6, "Mg": 9.6, "Ag": 40.2}}, "structure": {"cell": {"a": 5.706, "c": 4.602}, "sites": [["Y", "1a", 0, 0, 0], ["Mg", "3g", 0.5, 0, 0.5], ["Ag", "2c", "1/3", "2/3", 0]], "relaxed_in": "r²SCAN", "starting_structure": "a calculated one from the Alexandria database"}, "ground_state": {"method": "r²SCAN", "program": "our DFT code", "energy_above_hull_meV_per_atom": 45, "magnetic_order": "none"}, "run_times": {"this_property": ["Our DFT code, r²SCAN single point with Bader charges (6 atoms, 891 k-points): 14 s on 4 vCPUs (AMD EPYC)."]}}